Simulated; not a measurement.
{"film": "amorphous Ga–Zn oxide (Ga:Zn = 2:1)", "defect": "an oxygen vacancy", "method": "Plane-wave PAW DFT in VASP 6.6.1, with the potentials In_d, Ga_d_GW, Zn, O and H, at 450 eV, in a periodic amorphous cell of about 72 metal atoms, made self-consistent at the one k-point (¼, ¼, ¼). Each run begins with a rough one in PBEsol, which in a charged cell gives a BRMIX warning, as it starts from neutral atoms. Every run is a single point at a structure that r²SCAN relaxed in our DFT code, in a cell that a learned potential had quenched. A defect's structure is a minimum from a search about one site. It needn't be the lowest there, nor its charge the stable one. The cell has one defect for about 100 O, and a uniform background cancels any charge. Its O are matched to the perfect film's by the least movement, which also names any vacant site, and a distance from the defect is from the nearest of that site and its H. The O K edge is the absorption of X-rays by one O's 1s electron, in the dipole approximation, as the mean of three polarisations. The cell is made self-consistent, without spin, with a whole 1s electron or half of one taken from that O and from the cell, in the meta-GGA r²SCAN or LAK. With that density held, the empty levels are found at four special k-points. A line's energy is its level, plus the cost in total energy of the whole hole in the same functional, plus one constant for each method, which puts crystalline ZnO's highest peak at 537.6 eV, the median of seven published spectra, which span 1.1 eV. Lines are Gaussians, 1 eV wide at half height, and there are no vibrations or excitations of a second electron. Everything is for 528 to 548 eV. The edge is where the cross-section first reaches 0.25 Mb, the mean energy is weighted by it, and a peak is a maximum that stands out by 3% of the highest. An initial-state shift is the depth of r²SCAN's 1s level with no hole, less the mean in the perfect cell. For that, the levels of the half of the atoms that lie furthest from the defect are aligned with the perfect cell's. The O is the hydroxyl's, or at a vacancy the one within 4 Å whose level the vacancy changes most, up or down. It's compared with the O at the same site of the perfect film. A film's spectrum would be the mean over all its O. In, Ga and Zn count as bonded to O within 2.65, 2.35 and 2.5 Å, and to H within 2.45, 2.2 and 2.25, and H to O within 1.3.", "film's_making": "The film is modelled by 8 cubic, periodic and stoichiometric cells of 168 atoms, with no surface and no hydrogen of their own. A learned potential cooled each from a melt, at 10 K/ps from 1,900 to 700 K, at no pressure. r²SCAN relaxed the cells to zero pressure, though a cube keeps a shear stress of about 1 GPa, and aged them: it put a vacancy (neutral, and +2) or a proton at each O, or a hydride beside each metal atom, relaxed, undid that and relaxed again, and kept any form that was over 0.04 eV lower with no O–O or metal–metal bond. A wider search can still find lower ones. A sputtered or ALD film isn't made so, and its structure may differ.", "known_errors": "At three sites in r²SCAN with a whole hole, a 3×3×3 mesh in place of the four k-points changed the cross-section by 1% on average, and moved the edge and peaks by at most 0.1 eV, though a faint peak can come or go. No larger cell was tried, and no second code has repeated a spectrum.", "lab_check": "Six measured peaks of crystalline β-Ga₂O₃, In₂O₃ and Mg(OH)₂ were compared with our nearest ones. On the scale that we had fixed beforehand, from the highest peaks of ZnO and MgO, r²SCAN's with a whole hole were 1.0 eV off on average, or 30% of the peaks' spacing, which misses our bar of 15%. That matched different peaks of MgO, so after seeing the spectra we set the scale here on ZnO alone. On it the miss is 0.5 eV (15%) with a whole hole in either functional, which is no fresh test. Half a hole does as well on the oxides, but gives no separate first peak in the hydroxide. The heights weren't checked, and we found no measured spectrum of a film like these or of a defect.", "series": "O K edges: oxygen vacancies in amorphous Ga–Zn oxide (Ga:Zn = 2:1)", "cell": {"name": "cell 6, site 94", "atoms_with_no_defect": "Ga48 Zn24 O96", "side_Å": 12.84, "film's_density_g/cm³": 5.08}, "charge": "0", "metals_about_the_vacant_site_in_the_perfect_film": "Ga2Zn", "atoms_within_4_Å_of_the_defect_or_described_below,_by_their_numbers_in_this_cell,_xyz_in_Å": "the vacant site: 0.00 0.00 0.00; Ga 21: 0.62 0.63 -1.12; Ga 46: -1.65 -0.02 0.12; Zn 62: 1.59 -1.18 0.83; O 123: 2.34 0.01 -0.66; O 162: -0.04 -1.85 1.92; O 106: 0.28 -0.06 -2.90; O 110: -2.39 -1.78 0.24; O 142: 0.85 2.44 -1.53; O 154: -2.54 0.84 1.60; O 103: -2.80 0.28 -1.39; O 145: -1.87 2.62 -0.39; O 127: 2.46 -0.13 2.25; O 74: 1.90 -2.73 -0.22; Ga 19: -1.42 -2.93 1.35; Ga 23: -2.35 2.67 1.34; Zn 52: -1.32 -1.51 -3.24; Zn 67: 0.46 -3.60 -1.18; O 117: -0.70 3.15 2.08; O 105: -0.13 0.39 3.91; Ga 42: 0.33 -1.44 3.65", "O": "atom 123", "is": "the most changed O within 4 Å", "neighbours_(and_how_many_O_each_metal_has)": "Ga at 1.84 Å (4 O), Ga at 1.89 Å (3 O), Zn at 2.05 Å (4 O)", "from_the_defect_Å": 2.44, "in_the_perfect_film": "Ga at 1.80 Å (4 O), Ga at 1.83 Å (4 O)", "moved_from_there_Å": 0.77, "initial-state_shift_in_r²SCAN_eV": -0.1, "of_which_the_change_from_the_perfect_film_eV": 0.38, "absorption_in_the_perfect_film": {"cross-section_in_Mb_at_every_0.5_eV_from_528_eV": {"r²SCAN, whole hole": "0.00 0.00 0.00 0.00 0.00 0.01 0.06 0.14 0.28 0.54 0.90 1.16 1.18 1.05 0.81 0.60 0.63 0.82 0.89 0.76 0.60 0.51 0.46 0.44 0.43 0.45 0.44 0.39 0.35 0.33 0.34 0.34 0.36 0.40 0.42 0.40 0.40 0.42 0.43 0.41 0.41", "r²SCAN, half a hole": "0.00 0.00 0.00 0.00 0.00 0.02 0.06 0.14 0.26 0.44 0.67 0.91 1.15 1.16 0.88 0.71 0.83 1.09 1.14 0.95 0.81 0.69 0.64 0.61 0.61 0.60 0.54 0.47 0.43 0.42 0.42 0.41 0.43 0.46 0.48 0.47 0.47 0.47 0.45 0.45 0.45", "LAK, whole hole": "0.00 0.00 0.00 0.00 0.00 0.01 0.06 0.14 0.29 0.57 0.93 1.17 1.18 1.01 0.77 0.58 0.64 0.81 0.86 0.73 0.57 0.48 0.43 0.42 0.42 0.43 0.43 0.38 0.35 0.33 0.34 0.35 0.37 0.40 0.41 0.39 0.39 0.41 0.41 0.39 0.39"}, "peaks_in_eV_(and_Mb)": {"r²SCAN, whole hole": "533.8 (1.19), 536.9 (0.90)", "r²SCAN, half a hole": "534.3 (1.20), 536.8 (1.17)", "LAK, whole hole": "533.7 (1.20), 536.9 (0.86)"}, "edge_eV": {"r²SCAN, whole hole": 531.91, "r²SCAN, half a hole": 531.98, "LAK, whole hole": 531.89}, "mean_energy_eV": {"r²SCAN, whole hole": 538.44, "r²SCAN, half a hole": 538.75, "LAK, whole hole": 538.4}}, "absorption_with_the_defect": {"cross-section_in_Mb_at_every_0.5_eV_from_528_eV": {"r²SCAN, whole hole": "0.00 0.00 0.00 0.00 0.00 0.00 0.02 0.07 0.23 0.61 1.11 1.12 0.80 0.67 0.70 0.66 0.57 0.65 0.81 0.80 0.68 0.66 0.69 0.67 0.64 0.58 0.54 0.51 0.46 0.45 0.49 0.53 0.48 0.41 0.37 0.36 0.35 0.34 0.32 0.31 0.32", "r²SCAN, half a hole": "0.00 0.00 0.00 0.00 0.00 0.01 0.04 0.11 0.27 0.52 0.84 1.00 0.91 0.87 0.83 0.69 0.61 0.73 0.90 0.91 0.81 0.82 0.86 0.85 0.79 0.75 0.71 0.63 0.57 0.60 0.65 0.64 0.56 0.49 0.46 0.44 0.43 0.40 0.36 0.38 0.39", "LAK, whole hole": "0.00 0.00 0.00 0.00 0.00 0.00 0.03 0.09 0.27 0.70 1.14 1.03 0.78 0.67 0.66 0.61 0.54 0.64 0.79 0.76 0.66 0.64 0.66 0.65 0.62 0.57 0.52 0.49 0.45 0.44 0.49 0.50 0.45 0.39 0.36 0.35 0.34 0.32 0.30 0.30 0.33"}, "peaks_in_eV_(and_Mb)": {"r²SCAN, whole hole": "533.2 (1.20), 537.2 (0.83), 543.4 (0.53)", "r²SCAN, half a hole": "533.5 (1.00), 537.2 (0.94), 539.1 (0.86), 543.1 (0.66)", "LAK, whole hole": "533.1 (1.16), 537.1 (0.80), 543.3 (0.50)"}, "edge_eV": {"r²SCAN, whole hole": 532.05, "r²SCAN, half a hole": 531.94, "LAK, whole hole": 531.96}, "mean_energy_eV": {"r²SCAN, whole hole": 538.69, "r²SCAN, half a hole": 539.02, "LAK, whole hole": 538.61}}, "change_from_the_perfect_film_eV": {"edge": {"r²SCAN, whole hole": 0.14, "r²SCAN, half a hole": -0.04, "LAK, whole hole": 0.07}, "mean energy": {"r²SCAN, whole hole": 0.24, "r²SCAN, half a hole": 0.27, "LAK, whole hole": 0.21}}, "run_times": ["r²SCAN ground state, with core levels and field gradients, in VASP, 2 runs (167 to 168 atoms): 411 to 602 s each on 16 vCPUs (Intel Xeon).", "r²SCAN single point with a core hole, and its absorption at that density, in VASP, 2 runs (167 to 168 atoms): 1,824 to 1,922 s each on 16 vCPUs (AMD EPYC).", "r²SCAN single point with half a core hole, and its absorption at that density, in VASP, 2 runs (167 to 168 atoms): 1,420 to 2,236 s each on 16 vCPUs (AMD EPYC, Intel Xeon).", "LAK single point with a core hole, and its absorption at that density, in VASP, 2 runs (167 to 168 atoms): 1,508 to 1,873 s each on 16 vCPUs (AMD EPYC, Intel Xeon).", "LAK ground state, with core levels and field gradients, in VASP, 2 runs (167 to 168 atoms): 666 to 849 s each on 16 vCPUs (AMD EPYC, Intel Xeon)."]}